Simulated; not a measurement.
{"formula": "CrTiO3", "space_group": "P1", "property": "electric field gradients and quadrupole couplings", "method": {"name": "r²SCAN+U (U = 1 eV on Cr and 1.4 eV on Ti)", "program": "dft", "known_error": "In our tests on 74 crystals, none a known magnet or with a U, 83 quadrupole couplings lay typically 10% from the measured ones, but small ones can be far off, and in four salts with nearly degenerate d orbitals Fe's Mössbauer splittings were mostly 1.6 to 3 times too large."}, "notes": ["The gradients are for atoms at rest. Vzz is the tensor's principal value of largest size. A coupling is the size of eQVzz/h, for the isotope's tabulated quadrupole moment Q (Stone, IAEA, INDC(NDS)-0833, 2021). A site's number counts its element's sites in the structure's order.", "The gradients are those of the magnetic state, whose order, uneven filling of the orbitals or slight distortion can give a site a gradient or an asymmetry that the structure's symmetry forbids. Where it makes a site's atoms differ, the largest is given. An NQR line leaves out the hyperfine field of that order, which would split it.", "The remaining notes are on the crystal's structure and ground state.", "The crystal's structure is within 0.1 Å of space group P-1.", "In our tests on oxides, the gap in r²SCAN with a U missed measured ones by 0.5 eV on average, and was about as often too wide as too narrow.", "r²SCAN+U can choose the wrong magnetic order, or give one to a crystal that really has none.", "With a U, an order of the d orbitals can distort a crystal far more than it really does."], "caution": "Some of these results are doubtful; see the notes after them.", "values": {"sites": {"Cr1": {"Vzz_1e21_V_per_m2": 0.97, "asymmetry": 0.99, "isotope": "53Cr", "quadrupole_coupling_size_MHz": 3.52, "highest_NQR_line_MHz": 2.03}, "Cr2": {"Vzz_1e21_V_per_m2": 1.93, "asymmetry": 0.3, "isotope": "53Cr", "quadrupole_coupling_size_MHz": 7.01, "highest_NQR_line_MHz": 3.56}, "Ti1": {"Vzz_1e21_V_per_m2": 5.63, "asymmetry": 0.31, "Vzz_axis": "towards a neighbouring O", "isotope": "49Ti", "quadrupole_coupling_size_MHz": 33.6, "highest_NQR_line_MHz": 7.13}, "Ti2": {"Vzz_1e21_V_per_m2": 5.81, "asymmetry": 0.27, "Vzz_axis": "towards a neighbouring O", "isotope": "49Ti", "quadrupole_coupling_size_MHz": 34.7, "highest_NQR_line_MHz": 7.39}, "O1": {"Vzz_1e21_V_per_m2": -3.76, "asymmetry": 0.35, "isotope": "17O", "quadrupole_coupling_size_MHz": 2.33, "highest_NQR_line_MHz": 0.682}, "O2": {"Vzz_1e21_V_per_m2": -3.85, "asymmetry": 0.24, "isotope": "17O", "quadrupole_coupling_size_MHz": 2.38, "highest_NQR_line_MHz": 0.707}, "O3": {"Vzz_1e21_V_per_m2": -3.75, "asymmetry": 0.14, "isotope": "17O", "quadrupole_coupling_size_MHz": 2.32, "highest_NQR_line_MHz": 0.694}, "O4": {"Vzz_1e21_V_per_m2": -3.76, "asymmetry": 0.22, "isotope": "17O", "quadrupole_coupling_size_MHz": 2.32, "highest_NQR_line_MHz": 0.691}, "O5": {"Vzz_1e21_V_per_m2": -3.99, "asymmetry": 0.23, "isotope": "17O", "quadrupole_coupling_size_MHz": 2.47, "highest_NQR_line_MHz": 0.733}, "O6": {"Vzz_1e21_V_per_m2": -4.04, "asymmetry": 0.22, "isotope": "17O", "quadrupole_coupling_size_MHz": 2.5, "highest_NQR_line_MHz": 0.743}}}, "structure": {"cell": {"a": 5.044, "b": 5.051, "c": 5.416, "alpha": 63.62, "beta": 63.24, "gamma": 60.21}, "sites": [["Cr", "1a", 0, 0, 0], ["Cr", "1a", 0.3109, 0.3073, 0.0706], ["Ti", "1a", 0.5062, 0.5144, 0.4756], ["Ti", "1a", 0.8122, 0.7907, 0.5949], ["O", "1a", 0.0923, 0.4006, 0.791], ["O", "1a", 0.2106, 0.92, 0.2779], ["O", "1a", 0.3939, 0.7096, 0.7894], ["O", "1a", 0.5988, 0.2077, 0.288], ["O", "1a", 0.7102, 0.1048, 0.7897], ["O", "1a", 0.9134, 0.6061, 0.2704]], "relaxed_in": "r²SCAN+U (U = 1 eV on Cr and 1.4 eV on Ti)", "starting_structure": "a calculated one from the Open Quantum Materials Database"}, "ground_state": {"method": "r²SCAN+U", "program": "dft", "energy_above_hull_meV_per_atom": 23, "magnetic_order": "antiferromagnetic"}, "notes_on_the_results": {"notes": ["Where the asymmetry is near 1, Vzz's sign and axis say little.", "The remaining notes are on the crystal's structure and ground state.", "The crystal's relaxation began in space group R-3 with 10 atoms in the primitive cell, and didn't keep that symmetry.", "The lowest calculated mixture of competing phases rests on the fitted energy of Cr, with which that metal's compounds are usually off by 0.1 eV for each of its atoms, and seldom by over 0.3. Alloys and other metal-rich compounds of Cr are left out in r²SCAN+U, and one of them might lower the mixture.", "The electrons with a U may settle in several states, and this is the lowest that a search found in this cell."]}, "run_times": {"this_property": ["r²SCAN+U single point with electric field gradients (20 atoms, 210 k-points, spin-polarised): 1.7 min on 16 vCPUs (AMD EPYC)."]}}